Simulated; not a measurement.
{"formula": "Eu2Mg3H10", "space_group": "C2/m", "property": "magnetic ground state among collinear orders", "method": {"name": "r²SCAN", "program": "dft", "known_error": "On compounds whose moments are Eu's in our tests, it told rightly whether a magnet has a net moment or is an antiferromagnet in 40 of 65, gave a net moment to 25 of the 51 antiferromagnets, and gave moments to all 6 that have no magnetic order. Its competing phases and elements may have used one too. Put on one zero, their energies agreed within 0.13 meV per atom in nine of ten, but about one magnetic run in fifty ended in another state."}, "notes": ["The moments are spins alone, and a site's is that within a sphere whose radius is about 0.4 of its atom's shortest bond.", "A label such as Eu1 counts that element's sites, in the structure's order.", "The measured crystal that matches it was made under high pressure, and may be only metastable at normal pressure.", "r²SCAN can make the volume of a compound of divalent Eu 5% too small.", "r²SCAN puts europium's filled 4f states too high, so the real gap may be much wider than r²SCAN's."], "caution": "Some of these results are doubtful; see the notes after them.", "structure": {"cell": {"a": 17.378, "b": 5.62, "c": 7.246, "beta": 110.93}, "sites": [["Eu", "4i", 0.1165, 0, 0.722], ["Eu", "4i", 0.2231, 0, 0.3186], ["Mg", "4g", 0, 0.2415, 0], ["Mg", "4i", 0.3245, 0, 0.9755], ["Mg", "4i", 0.4248, 0, 0.5524], ["H", "4e", 0.25, 0.25, 0], ["H", "4h", 0, 0.2642, 0.5], ["H", "4i", 0.0118, 0, 0.1919], ["H", "4i", 0.2598, 0, 0.7019], ["H", "4i", 0.3638, 0, 0.2579], ["H", "4i", 0.4808, 0, 0.823], ["H", "8j", 0.1151, 0.2244, 0.0337], ["H", "8j", 0.1542, 0.2526, 0.4817]], "relaxed_in": "r²SCAN", "starting_structure": "a calculated one from the Materials Project"}, "values": {"magnetic_order": "ferromagnetic", "kind_of_order_is_decided_in_this_method": true, "net_moment_μB_per_formula_unit": 14.0, "magnetisation_T": 0.99, "site_moments_μB": {"Eu1": 6.73, "Eu2": 6.69}, "list_of_orders": [{"order": "parallel spins", "energy_meV_per_magnetic_atom": 0}, {"order": "spins opposed in none of the Eu2–Eu2 pairs at 3.73 Å, none of the Eu1–Eu2 pairs at 3.98 Å, none at 4.04 Å and all of the Eu1–Eu1 pairs at 4.18 Å", "energy_meV_per_magnetic_atom": 1.8}, {"order": "spins opposed in none of the Eu2–Eu2 pairs at 3.73 Å, none of the Eu1–Eu2 pairs at 3.98 Å, 1/3 at 4.04 Å and none of the Eu1–Eu1 pairs at 4.18 Å", "energy_meV_per_magnetic_atom": 6.6}, {"order": "spins opposed in all of the Eu2–Eu2 pairs at 3.73 Å, all of the Eu1–Eu2 pairs at 3.98 Å, none at 4.04 Å and none of the Eu1–Eu1 pairs at 4.18 Å", "energy_meV_per_magnetic_atom": 7.9}]}, "ground_state": {"method": "r²SCAN", "program": "dft", "energy_above_hull_meV_per_atom": 14}, "notes_on_the_results": {"notes": ["By their coarse meshes of k-points, the list's energies can be several meV off.", "This is the lowest state found from 27 collinear starts. The list's distances and energies, per Eu, are from rougher runs with fewer k-points, on the structure relaxed from parallel spins. With the full k-points, and relaxed only where that promised a gain, the best other state lies 1.8 meV per Eu higher. The list leaves out further states, from +7.8 up."]}}